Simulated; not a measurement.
{"formula": "CoMn2RuN4", "space_group": "P1", "property": "Bader charges", "method": {"name": "r²SCAN, with Bader's analysis of the density", "program": "our DFT code", "known_error": "In our tests on over 100 crystals, our DFT code's and VASP's mean charges of an element differed by 0.01 e in the median, and by about 0.3 e at most, in perchlorates, where our DFT code's match a calculation with all the electrons."}, "notes": ["A Bader charge is not an oxidation state: in a salt it's usually smaller, and in an alloy it also counts how the atoms share the space.", "Our own script averages the atoms' charges, and gives any maximum of the density on a bond between two like atoms of a non-metal or metalloid to those atoms.", "Electrons between the atoms, as in an electride, count as an atom's unless the density has a maximum there.", "The remaining notes are on the crystal's structure and ground state.", "r²SCAN can give a metal moments that are too large, or that the real one lacks, and can choose the wrong order.", "r²SCAN puts the magnetic metals Cr, Fe and Co too low in energy beside many of their compounds, so this crystal's energy above the hull may be too high."], "caution": "The crystal's structure or ground state is in some doubt; see the notes after the results.", "values": {"mean_charges_e": {"Co": 1.04, "Mn": 1.4, "Ru": 1.08, "N": -1.23}, "mean_basin_volumes_Å3": {"Co": 9.5, "Mn": 9.0, "Ru": 13.6, "N": 10.8}}, "structure": {"cell": {"a": 4.302, "b": 4.475, "c": 5.344, "alpha": 114.45, "beta": 113.18, "gamma": 90.14}, "sites": [["Co", "1a", 0, 0, 0], ["Mn", "1a", 0.5708, 0.5011, 0.0175], ["Mn", "1a", 0.7928, 0.2749, 0.5154], ["Ru", "1a", 0.2738, 0.7194, 0.5073], ["N", "1a", 0.1744, 0.6294, 0.795], ["N", "1a", 0.4001, 0.3547, 0.2402], ["N", "1a", 0.6474, 0.1204, 0.7364], ["N", "1a", 0.9131, 0.8955, 0.276]], "relaxed_in": "r²SCAN", "starting_structure": "a calculated one from the Open Quantum Materials Database"}, "ground_state": {"method": "r²SCAN", "program": "our DFT code", "energy_above_hull_meV_per_atom": 156, "magnetic_order": "antiferromagnetic"}, "notes_on_the_results": {"notes": ["The remaining notes are on the crystal's structure and ground state.", "The crystal's relaxation began in space group I-4 with 8 atoms in the primitive cell, and didn't keep that symmetry.", "Against the structure on which the magnetic orders were first compared, the lowest one's relaxation strains the crystal by up to 2.3% and shifts atoms by up to 0.16 Å."]}, "run_times": {"this_property": ["Our DFT code, r²SCAN single point with Bader charges (16 atoms, 512 k-points, spin-polarised): 2.0 min on 16 vCPUs (AMD EPYC)."]}}